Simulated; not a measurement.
{"formula": "La3CBi", "space_group": "Cmmm", "property": "relaxed structure and formation energy", "method": {"name": "r²SCAN+rVV10", "program": "our DFT code"}, "notes": ["A learned potential took the relaxation's first steps, and DFT finished it. No distortion of lower symmetry was looked for, except any that an order of spins or orbitals brings, so the crystal may be unstable against one.", "The values with spin–orbit coupling rest on a further run, with no atom moved and the spins started along c. All the others leave it out. In our tests on six compounds, our DFT code and VASP differed by 0.01 eV per atom on average in the coupling's effect on the formation energy.", "The hull is built from a list of measured and predicted phases of these elements, in the same method. Most of those were relaxed by a learned potential and then loosely by DFT, which in a few left the potential's cell as it was.", "Without spin–orbit coupling, which lowers free atoms of Tl, Pb, Bi and Po, the cohesive energy is too high.", "The states at the Fermi level are averaged over about 0.1 eV.", "A label such as La1 counts that element's sites, in the structure's order.", "r²SCAN+rVV10 can give a metal moments that are too large, or that the real one lacks, and can choose the wrong order."], "caution": "Some of these results are doubtful; see the notes after them.", "values": {"formation_energy_eV_per_atom": -0.656, "energy_above_hull_meV_per_atom": 17, "cohesive_energy_eV_per_atom": 5.25, "band_gap_eV": 0.0, "states_at_fermi_level_per_eV_per_atom": 0.68, "unenhanced_sommerfeld_coefficient_mJ_per_K2_per_mol_of_atoms": 1.61, "density_g_per_cm3": 7.49, "volume_Å3_per_atom": 28.27, "magnetic_order": "ferromagnetic", "kind_of_order_is_decided_in_this_method": false, "net_moment_μB_per_formula_unit": 0.43, "formation_energy_with_spin_orbit_eV_per_atom": -0.645, "band_gap_with_spin_orbit_eV": 0.0, "states_at_fermi_level_with_spin_orbit_per_eV_per_atom": 0.67, "dimensions_of_bonding": 3, "is_polar": false, "nearest_neighbours_Å": {"La–C": 2.53, "La–Bi": 3.52}, "neighbours": {"La1": "2 C at 2.72 Å (180° apart), 8 La (2 at 3.55, 4 at 3.60 and 2 at 3.86 Å) and 4 Bi at 3.58 Å", "La2": "2 C at 2.53 Å (91° apart), 8 La (2 at 3.55, 4 at 3.76 and 2 at 3.86 Å) and 4 Bi at 3.78 Å", "La3": "2 C at 2.59 Å (168° apart), 3 Bi (1 at 3.52 and 2 at 3.55 Å) and 8 La (4 at 3.60 and 4 at 3.76 Å)", "C": "6 La (2 at 2.53, 2 at 2.59 and 2 at 2.72 Å) [CLa₆ octahedron, angles 82 to 95°]", "Bi": "11 La at 3.52 to 3.78 Å"}, "lowest_mixture_of_other_formulas": [{"formula": "La2Bi", "space_group": "I4/mmm", "share_of_atoms": 0.6, "formation_energy_eV_per_atom": -0.93, "structure_is_from": "the Materials Project"}, {"formula": "La4C5", "space_group": "Pbam", "share_of_atoms": 0.3, "formation_energy_eV_per_atom": -0.309, "structure_is_by_analogy": true}, {"formula": "La2C", "space_group": "R-3m", "share_of_atoms": 0.1, "formation_energy_eV_per_atom": -0.22, "structure_is_by_analogy": true}], "energy_above_that_mixture_meV_per_atom": 16}, "structure": {"cell": {"a": 7.101, "b": 15.428, "c": 5.161}, "sites": [["La", "4e", 0.25, 0.25, 0], ["La", "4g", 0.2502, 0, 0], ["La", "4j", 0, 0.1344, 0.5], ["C", "4i", 0, 0.1168, 0], ["Bi", "4j", 0, 0.3627, 0.5]], "relaxed_in": "r²SCAN+rVV10", "before_relaxation": {"source": "a calculated one from the Alexandria database", "space_group": "Cmmm", "cell": {"a": 7.16, "b": 15.442, "c": 5.194}, "sites": [["La", "4e", 0.25, 0.25, 0], ["La", "4g", 0.2478, 0, 0], ["La", "4j", 0, 0.1348, 0.5], ["C", "4i", 0, 0.1186, 0], ["Bi", "4j", 0, 0.3639, 0.5]]}}, "notes_on_the_results": {"notes": ["The formation energy is relative to double hcp La, graphite and rhombohedral Bi.", "The crystal lies 17 meV per atom above another structure of this formula, one built by analogy with a form of La₃HgC, in space group Pnma. That structure has a formation energy of −0.674 eV per atom and 28.2 Å³ per atom, and is listed with 20 atoms in its primitive cell. On its own mesh of k-points, that structure's gap is zero in r²SCAN+rVV10.", "The magnetic order is undecided, since no order with opposed spins was tried."], "on_the_method": {"known_error": "On compounds with a large volume per atom in our tests, it missed measured formation enthalpies by 0.06 eV per atom and volumes by 1.7% on average. Its competing phases and elements may have used any of our builds. Put on one zero, their energies agreed within 0.13 meV per atom in nine of ten, but about one magnetic run in fifty ended in another state."}}, "run_times": {"relaxation_and_ground_state": ["The learned potential PET-MAD, first guess at the structure, which DFT may not use (10 atoms): 13 s on 4 vCPUs (AMD EPYC).", "Our DFT code, r²SCAN+rVV10 single point, 2 runs (10 atoms): 16 s (120 k-points, light settings) and 32 s (48 k-points, spin-polarised) on 4 vCPUs (Intel Xeon).", "Our DFT code, r²SCAN+rVV10 single point, 4 runs (10 atoms): from 11 s (120 k-points, spin-polarised, light settings) to 31 s (320 k-points, spin-polarised) on 16 vCPUs (Intel Xeon), summing to 70 s.", "Our DFT code, r²SCAN+rVV10 relaxation, 2 runs (10 atoms, 144 k-points, 5 steps): 14 s and 47 s (spin-polarised) on 16 vCPUs (Intel Xeon).", "Our DFT code, r²SCAN+rVV10 single point with band energies (10 atoms, 320 k-points, bands at 172 k-points, spin-polarised): 41 s on 16 vCPUs (Intel Xeon).", "Our DFT code, r²SCAN+rVV10 single point with density of states (10 atoms, 64 k-points, 512-point k-mesh for the density of states, spin-polarised): 23 s on 16 vCPUs (Intel Xeon).", "Our DFT code, r²SCAN+rVV10+SOC single point with density of states (10 atoms, 64 k-points, 512-point k-mesh for the density of states): 50 s on 16 vCPUs (AMD EPYC).", "Together these used 69 vCPU-minutes."]}}